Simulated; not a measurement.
{"series": "Capture at the levels of Sb_La in hexagonal La₂O₃", "what_changes": "the charge", "about": "These values are gathered from the members' own records, and the series may have further members that aren't given here. A pair of members is compared in the methods that have both. The methods disagree on it if two put it in opposite orders, each by more than any stated margin, and it's otherwise too close to tell if one is within that margin. Signs are counted likewise. A percentage is null where the mean size is within the margin. Agreement between methods doesn't show that they're right.", "quantities": [{"quantity": "the level above the valence band, in eV", "methods_and_checks": ["DFT, in supercells of 120 to 224 sites, with the screened hybrid HSE06, r²SCAN with 1/ε∞ of exact exchange (DD-r²SCAN), the middle-range hybrid HISS and plain r²SCAN. Each has its own band edges and its own curves, along the line between the two charges' minima. A small v is a vacancy. HSE06's levels passed their lab check, missing 55 measured ones, mostly in Si, Ge and GaN, by 0.13 eV on average (10% of the gap), while HISS's and r²SCAN's failed it. HSE06's differences within a host missed by 0.14 eV, nearly their own mean size, its only three in oxides were about 0.4 eV too shallow, and no gate oxide or silicon nitride was checked."], "members": [{"member": "(+1/0)", "note": "+1 is never the stable charge.", "HSE06": 1.8, "DD-r²SCAN": 2.35, "HISS": 2.38, "r²SCAN": 1.16}, {"member": "(0/-1)", "note": "-1 is never the stable charge.", "HSE06": 4.57, "DD-r²SCAN": 5.06, "HISS": 5.21, "r²SCAN": 3.89}], "agreement": {"margin": 0.03, "all methods": {"on_each_member's_sign": {"agree": 2, "disagree": 0}, "on_each_pair's_order": {"disagree": 0}}, "DD-r²SCAN against HSE06": {"on_each_member's_sign": {"agree": 2, "disagree": 0}, "on_each_pair's_order": {"disagree": 0}, "mean_difference": 0.52, "mean_absolute_difference_as_percent_of_the_mean_size": 16.3, "mean_absolute_difference_in_changes_between_members_as_percent_of_their_mean_size": 2.2}, "HISS against HSE06": {"on_each_member's_sign": {"agree": 2, "disagree": 0}, "on_each_pair's_order": {"disagree": 0}, "mean_difference": 0.61, "mean_absolute_difference_as_percent_of_the_mean_size": 19.2, "mean_absolute_difference_in_changes_between_members_as_percent_of_their_mean_size": 2.2}, "r²SCAN against HSE06": {"on_each_member's_sign": {"agree": 2, "disagree": 0}, "on_each_pair's_order": {"disagree": 0}, "mean_difference": -0.66, "mean_absolute_difference_as_percent_of_the_mean_size": 20.7, "mean_absolute_difference_in_changes_between_members_as_percent_of_their_mean_size": 1.4}}}, {"quantity": "the mean of the two charges' relaxation energies, in eV", "methods_and_checks": ["DFT, in supercells of 120 to 224 sites, with the screened hybrid HSE06, r²SCAN with 1/ε∞ of exact exchange (DD-r²SCAN), the middle-range hybrid HISS and plain r²SCAN. Each has its own band edges and its own curves, along the line between the two charges' minima. A small v is a vacancy. These missed their lab check: 20 in HSE06, mostly in GaN, were too large by 0.17 eV on average (53% of their mean), as an offset and not a factor, though changes within a host were good to 28%."], "members": [{"member": "(+1/0)", "note": "+1 is never the stable charge.", "HSE06": 1.18, "DD-r²SCAN": 1.23, "HISS": 1.32, "r²SCAN": 1.02}, {"member": "(0/-1)", "note": "-1 is never the stable charge. HSE06's, DD-r²SCAN's, HISS's and r²SCAN's rest on an extended curve.", "HSE06": 1.94, "DD-r²SCAN": 2.06, "HISS": 2.11, "r²SCAN": 1.73}], "agreement": {"margin": 0.03, "all methods": {"on_each_member's_sign": {"agree": 2, "disagree": 0}, "on_each_pair's_order": {"disagree": 0}}, "DD-r²SCAN against HSE06": {"on_each_member's_sign": {"agree": 2, "disagree": 0}, "on_each_pair's_order": {"disagree": 0}, "mean_difference": 0.085, "mean_absolute_difference_as_percent_of_the_mean_size": 5.4, "mean_absolute_difference_in_changes_between_members_as_percent_of_their_mean_size": 9.2}, "HISS against HSE06": {"on_each_member's_sign": {"agree": 2, "disagree": 0}, "on_each_pair's_order": {"disagree": 0}, "mean_difference": 0.155, "mean_absolute_difference_as_percent_of_the_mean_size": 9.9, "mean_absolute_difference_in_changes_between_members_as_percent_of_their_mean_size": 3.9}, "r²SCAN against HSE06": {"on_each_member's_sign": {"agree": 2, "disagree": 0}, "on_each_pair's_order": {"disagree": 0}, "mean_difference": -0.185, "mean_absolute_difference_as_percent_of_the_mean_size": 11.9, "mean_absolute_difference_in_changes_between_members_as_percent_of_their_mean_size": 6.6}}}, {"quantity": "the classical barrier to capturing an electron, in eV, where the level is in the gap and the curves give one under 2.5", "methods_and_checks": ["DFT, in supercells of 120 to 224 sites, with the screened hybrid HSE06, r²SCAN with 1/ε∞ of exact exchange (DD-r²SCAN), the middle-range hybrid HISS and plain r²SCAN. Each has its own band edges and its own curves, along the line between the two charges' minima. A small v is a vacancy. These missed their lab check: half of 16 in HSE06 were 0.12 to 2.3 eV where the measured activation energy is under 0.09, so a high one doesn't show that the real capture is slow."], "members": [{"member": "(+1/0)", "note": "+1 is never the stable charge."}, {"member": "(0/-1)", "note": "-1 is never the stable charge. HSE06's, DD-r²SCAN's, HISS's and r²SCAN's rest on an extended curve."}]}, {"quantity": "the classical barrier to capturing a hole, in eV, where the level is in the gap and the curves give one under 2.5", "methods_and_checks": ["DFT, in supercells of 120 to 224 sites, with the screened hybrid HSE06, r²SCAN with 1/ε∞ of exact exchange (DD-r²SCAN), the middle-range hybrid HISS and plain r²SCAN. Each has its own band edges and its own curves, along the line between the two charges' minima. A small v is a vacancy. These missed their lab check: half of 16 in HSE06 were 0.12 to 2.3 eV where the measured activation energy is under 0.09, so a high one doesn't show that the real capture is slow."], "members": [{"member": "(+1/0)", "note": "+1 is never the stable charge. DD-r²SCAN's and r²SCAN's rest on an extended curve.", "r²SCAN": 0.02}, {"member": "(0/-1)", "note": "-1 is never the stable charge."}]}]}